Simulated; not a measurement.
{"formula": "HgZn3Se4", "space_group": "Pmn2_1", "property": "spontaneous polarisation and its reversal", "method": {"name": "r²SCAN+rVV10, by the Berry phase along a path from a relaxed non-polar structure, at 0 K", "program": "The DFT code, with our own scripts for that structure, the path, the branch and the barrier", "known_error": "In our tests on 22 ferroelectric phases, the polarisation at 0 K was typically 28% from the one measured at finite temperature and usually too high, by half or more in all five with barriers under 5 meV per atom. At worst it was 6.6 times the measured one in SrBi₂Ta₂O₉ and 3.5 times in Sn₂P₂S₆, or 1.9 and 2.3 times other published values, which we took up only after seeing those misses. No measurement tests the barrier or the field."}, "notes": ["The polarisation is the change from the reference, a non-polar structure halfway to the reversed crystal, on the one branch that the Berry phase follows over 7 points of a path from there to the crystal, which are interpolated and not relaxed. It is the charge that this route carries, and one that moves other atoms, or turns whole molecules, can give another size or the opposite sign.", "The reference was relaxed with its symmetry held, and is given with its own axes, origin and order of sites.", "The shifts of the crystal's sites run from the reference to the crystal, and are measured from the mean of the Se atoms.", "The reference is the top of the path. Another route could be easier.", "The ideal field comes from the path's steepest slope of the energy against the polarisation, with the whole crystal turning over at once. Real crystals switch at far lower fields, by moving the walls between domains, if they don't break down first.", "Of six far references that were found, DFT was given only the two that a learned potential, PET-OMat, chose after relaxing each itself. No value here is the potential's.", "Spin–orbit coupling, which the path leaves out, may narrow the gap along it, and if it closes the gap the polarisation doesn't hold.", "The tests that give the known error had no compound of Hg.", "The remaining notes are on the crystal's structure and ground state.", "Without spin–orbit coupling, a narrow gap in r²SCAN+rVV10 of a compound of Sb, Te, Hg or Tl can be too wide as well as too narrow."], "caution": "Some of these results are doubtful; see the notes after them.", "values": {"spontaneous_polarisation_μC_per_cm2": 56.5, "switching_barrier_upper_bound_meV_per_atom": 183, "polar_well_depth_upper_bound_meV_per_atom": 183, "ideal_switching_field_upper_bound_MV_per_cm": 35.5, "its_components_along_the_axes_μC_per_cm2": {"c": 56.5}, "quanta_between_branches_μC_per_cm2": {"c": 28.0}, "shifts_along_the_polarisation_Å": {"Hg": 0.88, "Zn1": 0.85, "Zn2": 0.83, "Se1": 0.18, "Se2": -0.05, "Se3": -0.06}, "reference_band_gap_eV": 0.43, "reference_energy_above_the_crystal_meV_per_atom": 183, "reference_structure": {"space_group": "Pmmn", "origin_choice": 2, "cell": {"a": 6.224, "b": 8.463, "c": 7.325}, "sites": [["Hg", "2a", 0.25, 0.25, 0.1639], ["Zn", "2b", 0.25, 0.75, 0.167], ["Zn", "4e", 0.25, 0.505, 0.6679], ["Se", "2a", 0.25, 0.25, 0.8116], ["Se", "2b", 0.25, 0.75, 0.8384], ["Se", "4e", 0.25, 0.5132, 0.3418]]}}, "structure": {"cell": {"a": 8.127, "b": 7.031, "c": 6.69}, "sites": [["Hg", "2a", 0, 0.1651, 0], ["Zn", "2a", 0, 0.8261, 0.4948], ["Zn", "4b", 0.2495, 0.3357, 0.4927], ["Se", "2a", 0, 0.161, 0.3953], ["Se", "2a", 0, 0.8109, 0.86], ["Se", "4b", 0.2364, 0.6579, 0.3583]], "relaxed_in": "r²SCAN+rVV10", "starting_structure": "a calculated one from the Alexandria database"}, "ground_state": {"method": "r²SCAN+rVV10", "program": "dft", "energy_above_hull_meV_per_atom": 15, "magnetic_order": "none"}, "notes_on_the_results": {"notes": ["The path has a gap at every point that was calculated.", "The search went on to far references, which take a large shear, or a shift of over 1.2 Å for some atom or 0.56 Å as a root mean square. Their paths' values are printed only for comparison, since a real crystal may well not switch by so long a route.", "A far one, in space group P2/c, lies 213 meV per atom above the crystal. Its unrelaxed path's barrier is 286 meV per atom, and it carries 28.5 μC/cm².", "A far one, in space group Pmna, lies 229 meV per atom above the crystal. It gives no polarisation, since it has no gap, or one under 0.15 eV, in r²SCAN+rVV10 (whose gaps are usually too narrow)."]}, "run_times": {"this_property": ["r²SCAN+rVV10 relaxation, 8 runs (16 atoms): from 10 s (120 k-points, 2 steps) to 29 s (36 k-points, 12 steps) on 16 vCPUs (AMD EPYC), summing to 2.1 min.", "r²SCAN+rVV10 single point with band energies, 8 runs (16 atoms): from 8 s (72 k-points, bands at 11 k-points) to 42 s (72 k-points, bands at 383 k-points) on 16 vCPUs (AMD EPYC), summing to 2.3 min.", "r²SCAN+rVV10 single point with band energies, 2 runs (16 atoms): 16 s (24 k-points, bands at 9 k-points) and 28 s (72 k-points, bands at 4 k-points) on 4 vCPUs (AMD EPYC).", "r²SCAN+rVV10 single point with Berry-phase polarisation, 7 runs (16 atoms, 100 k-points): 2.4 to 3.1 min each on 4 vCPUs (AMD EPYC), summing to 20 min.", "r²SCAN+rVV10 single point with Berry-phase polarisation, 10 runs (16 atoms, 100 k-points): 59 to 98 s each on 16 vCPUs (AMD EPYC), summing to 13 min.", "The learned potential PET-OMat, screening of polarisation-switching paths (16 atoms, 6 paths): 32 s on 4 vCPUs (AMD EPYC).", "r²SCAN+rVV10 single point (16 atoms, 120 k-points): 9 s on 16 vCPUs (AMD EPYC).", "Together these used 6.2 vCPU-hours."]}}